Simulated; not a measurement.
{"material": "amorphous Ga₂₈Ge₂₈Se₄₄", "nominal_atomic_percent": {"Ga": 28.0, "Ge": 28.0, "Se": 44.0}, "how_its_cells_were_made": "A learned potential (a NEP) cooled 6 melts of about 100 atoms (starting temperature 1200 K) at 0.7 K/ps, under 0.3 GPa, and another, PET-MAD, annealed them. VASP, in r²SCAN+rVV10 without spin, then relaxed each glass's atoms and volume at 0 K. The melts were cooled under a load, which was chosen to bring six trial glasses near their measured densities. So fast a quench leaves more disorder than a real glass has, and the composition may really crystallise or unmix.", "cell": "Number 1 of 6. One cell's values scatter about the glass's.", "atoms_in_the_cell": {"Ga": 28, "Ge": 28, "Se": 44}, "structure": {"method": "A learned potential's quench, last relaxed in r²SCAN+rVV10 by our DFT code.", "cubic_cell_side_angstrom": 13.696, "positions_angstrom": {"Ga": [[9.99, 11.22, 0.18], [13.01, 11.51, 10.9], [7.91, 6.37, 3.24], [0.82, 10.53, 4.01], [5.86, 5.58, 5.92], [3.42, 10.62, 11.39], [1.54, 6.68, 9.99], [9.51, 12.84, 10.78], [5.7, 5.67, 13.5], [9.34, 1.1, 5.86], [5.61, 0.21, 10.28], [4.7, 1.56, 3.19], [1.05, 0.82, 2.32], [1.87, 5.08, 6.45], [1.35, 4.13, 12.19], [11.72, 5.63, 11.53], [1.46, 0.58, 12.35], [13.1, 11.29, 1.09], [11.91, 12.57, 7.75], [3.11, 13.09, 5.14], [6.5, 11.08, 0.61], [0.3, 4.71, 2.46], [12.74, 4.64, 8.07], [4.73, 9.02, 4.02], [8.15, 6.61, 10.82], [10.82, 8.79, 9.6], [8.85, 4.41, 13.68], [12.87, 2.55, 5.54]], "Ge": [[2.95, 12.32, 1.14], [8.54, 8.73, 3.69], [8.0, 7.11, 8.37], [9.37, 3.51, 5.49], [6.61, 10.18, 2.94], [9.74, 11.36, 7.5], [5.96, 12.97, 6.59], [2.8, 11.41, 6.99], [5.39, 1.75, 7.0], [3.04, 2.1, 1.55], [0.11, 11.05, 7.36], [7.07, 1.22, 2.4], [7.09, 11.78, 4.75], [3.85, 6.71, 3.19], [5.7, 3.71, 11.97], [5.04, 4.66, 9.67], [9.54, 4.54, 3.28], [2.07, 4.22, 0.81], [6.84, 9.16, 7.52], [5.17, 11.03, 7.88], [11.05, 8.87, 3.31], [11.65, 5.49, 2.02], [5.69, 1.26, 12.44], [7.01, 13.54, 0.28], [8.44, 10.05, 5.83], [8.23, 13.3, 7.43], [5.22, 7.27, 9.6], [3.6, 0.62, 13.44]], "Se": [[4.08, 4.56, 7.15], [0.23, 6.43, 12.04], [12.85, 9.76, 5.58], [1.61, 12.26, 10.81], [0.82, 12.99, 4.23], [1.61, 6.03, 4.14], [0.77, 2.97, 7.28], [7.9, 6.48, 0.77], [12.06, 10.37, 12.76], [11.23, 4.13, 9.77], [11.8, 13.47, 10.08], [3.41, 6.31, 0.83], [8.97, 2.7, 1.74], [5.67, 5.04, 3.57], [2.6, 4.52, 10.11], [6.1, 7.57, 11.88], [8.12, 4.12, 11.41], [5.24, 7.89, 6.17], [9.44, 13.52, 13.15], [0.92, 9.66, 1.84], [4.5, 12.74, 3.07], [5.49, 11.4, 10.3], [13.13, 9.61, 9.41], [13.11, 2.5, 3.16], [11.3, 4.26, 13.56], [9.1, 10.62, 9.78], [0.42, 6.65, 7.78], [0.07, 2.27, 11.47], [3.92, 1.04, 8.84], [11.0, 11.27, 2.4], [10.28, 7.58, 11.69], [10.29, 7.6, 7.67], [11.69, 0.46, 5.88], [8.03, 0.69, 9.59], [3.05, 8.61, 9.89], [7.96, 5.04, 6.89], [4.17, 10.32, 0.02], [2.68, 9.63, 5.26], [13.39, 13.61, 0.46], [11.33, 7.67, 1.2], [8.59, 13.55, 3.77], [11.57, 4.6, 5.87], [8.24, 9.83, 13.25], [3.52, 1.8, 5.31]]}}, "density": {"method": "The volume that VASP's r²SCAN+rVV10 gave after the learned potential's quench.", "known_error": "It was about 4% under the measured density in 32 chalcogenide glasses and films.", "g_per_cm3": 4.82}, "thermal_conductivity": {"method": "Calculated by the harmonic theory of Allen and Feldman, in r²SCAN+rVV10 without spin, by our plane-wave PAW DFT code. That relaxed the cell's atoms again at its volume, to 0.003 eV/Å, and found its force constants by perturbation theory, at 420 eV and Γ. They were interpolated to 4×4×4 wavevectors. The long-ranged forces of the Born charges are left out in this cell, and the levels there are smeared by 0.05 eV. A mode's diffusivity sums its couplings to the others by the heat flux, and we gave that sum's delta function a Gaussian's standard deviation of 0.52 meV, which is four spacings of the lower half of the modes. The modes have Bose–Einstein statistics, and the structure is frozen at every temperature. Anharmonicity, the long free paths of sound waves, any electrons' heat and a film's interfaces are left out.", "known_error": "It usually reads low, and it failed its check on changes. For about 35 chalcogenide glasses and films at room temperature, it gave a median of about 0.75 of the measured value, and 0.6 to 1.15 for eight in ten. Most bulk selenides read about 0.7, as did Ge₂Sb₂Te₅, the best-measured film, while one laboratory's films and two Te-rich glasses mostly read high. It followed the changes among bulk Ge–Ga–Se glasses, but among like tellurides it did worse than assuming none. Other temperatures are unchecked, and many such glasses soften or crystallise below 600 K.", "at_300_k_w_per_m_k": 0.257, "along_x_y_and_z_at_300_k_w_per_m_k": [0.272, 0.227, 0.271], "by_temperature_w_per_m_k": {"100 K": 0.217, "150 K": 0.239, "200 K": 0.249, "250 K": 0.254, "300 K": 0.257, "400 K": 0.26, "500 K": 0.261, "600 K": 0.262}, "notes_on_the_results": {"cautions": ["Its response to a field was very uneven, or off by over 10% by the program's estimate, so it was run again without the field."]}}, "run_times": ["r²SCAN+rVV10 relaxation, perturbation theory with a field and Allen–Feldman sums in our DFT code (100 atoms): 3,237 s on 16 vCPUs (AMD EPYC).", "r²SCAN+rVV10 relaxation, perturbation theory and Allen–Feldman sums in our DFT code (100 atoms): 2,921 s on 16 vCPUs (AMD EPYC)."]}